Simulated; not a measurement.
{"formula": "YPd5As2", "space_group": "Immm", "property": "optical response and colour of a metal", "method": {"name": "r²SCAN", "program": "dft", "known_error": "In our tests on 21 metals, its reflectance near 633 nm missed the measured one by 4 percentage points in the median, but by 19 to 28 in copper, TiN and AuAl₂, and in an earlier test by 38 in VN."}, "notes": ["The spectrum is that of independent particles, without local fields or spin–orbit coupling. The free electrons' damping isn't calculated, but taken as 0.1 eV. The transitions between bands are smeared by 0.1 eV, and their lifetimes, which would smooth peaks and dips, are left out.", "A reflectance is a flat surface's at normal incidence, and the colour is that of its mirror reflection in daylight. They and ε are means over polarisations. The film is free-standing and has that mean ε, and the sunlight is AM1.5G. The sphere is far smaller than the wavelength, and a value for a range is a mean over photon energy.", "The lowest plasmon is taken as the first energy at which ε₁ rises through zero with an ε₂ under 2, or under 5 if that zero is sharp. The strongest peak of energy loss can lie far higher. Over 8 eV ε₁ often grazes zero, so the plasmon can be many eV wide, and another zero could have counted. Its energy hasn't been tested against measurement."], "values": {"unscreened_plasma_energy_of_free_electrons_eV": 3.16, "least_unscreened_plasma_energy_over_polarisations_eV": 2.9, "polarisation_of_plasmon_and_onset": "along b", "lowest_plasmon_eV": 14.64, "interband_onset_eV": null, "reflectance_percent": {"450 nm": 42, "550 nm": 48, "633 nm": 53, "650 nm": 54}, "permittivity_at_633_nm": {"ε1": -2.9, "ε2": 14}, "interband_ε2": {"0.5 eV": 75, "0.75 eV": 43, "1 eV": 31, "1.25 eV": 27, "1.5 eV": 21, "2 eV": 14, "3 eV": 9.8, "5 eV": 5.8}, "plasmonic_quality_−ε1/ε2_at_633_nm": 0.21, "colour_CIELAB": {"L*": 75, "a*": 3, "b*": 6, "C*": 7}, "sunlight_absorbed_by_an_opaque_piece_percent": 44, "daylight_through_a_10_nm_film_percent": 35, "width_of_hyperbolic_range_eV": 0.0, "absorption_of_a_small_sphere_in_water_um2_per_um3": {"400 to 700 nm": 20, "700 to 1350 nm": 6.1}, "mean_interband_ε2_from_800_to_2500_nm": 36}, "structure": {"cell": {"a": 4.051, "b": 7.225, "c": 9.443}, "sites": [["Y", "2a", 0, 0, 0], ["Pd", "2d", 0.5, 0, 0.5], ["Pd", "8l", 0, 0.1951, 0.3524], ["As", "4j", 0.5, 0, 0.2434]], "relaxed_in": "r²SCAN", "starting_structure": "a calculated one from the Alexandria database"}, "ground_state": {"method": "r²SCAN", "program": "dft", "energy_above_hull_meV_per_atom": 64, "magnetic_order": "none"}, "notes_on_the_results": {"notes": ["The free electrons' plasma energy is 3.16 eV (2.9 along a, 3.3 along b and 3.3 along c). The plasmon is given for light polarised along b, where the crystal conducts best. That polarisation's ε₁ first rises through zero at 3.77 eV, but with an ε₂ of 6.9 that is too damped to count as a plasmon. The lowest zero that is sharp, or has little loss, is the plasmon at 14.64 eV.", "For light polarised along b, the ε₂ of the transitions between bands is already over 1 at 0.3 eV, the lowest energy that is looked at, so no onset is given. A clear window, in which it stays under 1 just above the plasmon, is looked for only where the plasmon lies under 5 eV.", "At 633 nm, by axis, ε is 1.4 + 13i along a, −5.7 + 16i along b and −4.6 + 13i along c. Depending on the polarisation, it reflects 45% along a, 58% along b and 55% along c, a contrast of 13 points.", "The absorption of a small sphere of it in water has no strong, clear peak between 0.5 and 5 eV, but rises to 65 μm² per μm³ by 5 eV. The sphere's plasmon needs ε₁ near −3.5 and a small ε₂.", "From 1.42 eV to 4.25 eV, ε₁ is negative for one polarisation and positive for another, and that is the widest of several such stretches. But to count as hyperbolic it has to be larger in size than ε₂ in both, and no such range is 0.05 eV wide. Within that stretch it comes nearest at 2.68 eV, where ε is 3.4 + 10i along a, −3.3 + 12i along b and 0.46 + 8.9i along c."]}, "run_times": {"this_property": ["r²SCAN single point with independent-particle optics (8 atoms, 432 k-points, 216-point k-mesh for the optics, 139 bands, k·p interpolation between the k-points): 1.7 min on 4 vCPUs (AMD EPYC)."]}}